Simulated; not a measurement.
{"title": "HF breaking its H–F bond, on bare NiAl(110)", "sort": "an etchant's dissociation", "process": "chemical etching, by neutral molecules or atoms in a vacuum, with no ions, light or solvent", "equation": "the surface + HF(g) → F (on 1 Al) + H (on 1 Al and 2 Ni)", "notation": "A star marks an atom that is bound to the rest of the solid, a dot a dangling bond, and (g) one molecule or atom in the gas.", "surface": "bare NiAl(110).", "molecules": ["HF, hydrogen fluoride"], "series": [{"series": "A molecule breaks one of its bonds on a bare surface (the surface: bare NiAl(110))", "what_changes": "the etchant", "here": "HF"}, {"series": "A molecule breaks one of its bonds on a bare surface (the etchant: HF)", "what_changes": "the surface and its site", "here": "bare NiAl(110)"}], "method": {"slab": "The slab was cut from the bulk crystal, with 4 atomic layers. The lowest 2 are held at the bulk's places. For this record DFT relaxed all but the 32 held atoms of the slab's 64 (Al₃₂Ni₃₂), in a periodic cell of 11.43 by 9.90 Å at 125° (0.92 nm²) that is 22.5 Å high.", "dft": "Plane-wave PAW DFT, with a cutoff of 570 eV (around which the plane waves fade out), a 3×3 mesh of k-points centred on Γ, Gaussian smearing of 0.2 eV and a dipole correction. Each gas is one molecule in a box, at the same cutoff. Structures were converged on r²SCAN+rVV10's own forces, to 0.03 eV/Å unless a doubt says otherwise, by our optimiser, in which a learned potential only chooses the next point. Each energy is then a single point with a search for lower electronic states, magnetic ones included. The values in rev-vdW-DF2 and RPBE are such single points on r²SCAN+rVV10's structures, and not those methods' own minima or saddles. RPBE has no dispersion term, so can put a state that dispersion binds, as it does a large adsorbed molecule, far too high.", "search": "Paths were searched with the potential PET-MAD (PET-MAD-S 1.6, learned from r²SCAN without spin), with D3(BJ) added. From 6 choices of reacting atoms it relaxed 96 poses with the bonds half made, tried to climb from 16 of them to saddles, and drove the bonds from 10 other starts, and found 24 paths, repeats included. The choices were of these sorts: with F drawn to Al and H to Al; with F drawn to Ni and H to Al; with F drawn to Al and H to Ni; with F drawn to Ni and H to Ni. 7 of the lowest paths were then tried in DFT. The record gives one that runs downhill from the gas if there is one, and otherwise the lowest, preferring those without side reactions. Each saddle has a negative curvature in DFT, and was followed down on both sides. A lower path, or another reaction altogether, may exist. Any barrier between the gas and the path's start wasn't searched for in DFT. Beside those counts, a second search from 35 new starts, with another learned potential, offered DFT one further path. The lowest product was sought from poses of the whole gas, and then by 383 relaxations in another learned potential, with the fragments set down at random sites or as in like cases' products. DFT relaxed 4 of the forms that those searches gave. The times that are listed leave out those searches' runs on the potentials.", "zero_point_terms": "They are harmonic, from the vibrations of 4 atoms at and around the reacting bonds, with all the others held.", "warnings": "The optimiser's points go through the program's interface for dynamics, which can warn of a trajectory's energy whenever the search jumps to an unrelated structure. A real change of electronic state at a given structure shows against its single point, and is then listed as a doubt."}, "known_errors": ["This sort of step hasn't been checked against measurements. Where 17 saddles from the same search were set against experiments, mostly for small molecules on silicon and metals, r²SCAN+rVV10's energy from the gas was off by 0.38 eV on average (70% of their mean size), and too low in 16. In a related check of 14 measured bonds of H, O, Cl and I atoms to metals, r²SCAN+rVV10 overbound by a mean 12% (28% in the four with a halogen), where RPBE erred by 5%.", "In a random 44 steps with a whole barrier, a harder search from another seed moved that by a mean 0.04 eV (3%), and lowered no highest saddle by over 0.05 eV, but in two it found only a barrier 0.3 or 0.5 eV (5 or 48%) higher. Of eight with a partial or stray path, it lowered one by 1.05 eV (75% of those barriers' mean). Of 11 with no barrier, it gave a saddle in one. ", "Energies are electronic ones, extrapolated to no smearing, with no zero-point, thermal or entropy terms and no spin–orbit coupling. They hold for this slab and coverage, and the slab's size wasn't varied for this case."], "reacting_bonds": {"mechanism_searched": "One H–F bond parts. The halves were drawn towards open atoms of the surface, but are free to end anywhere, or to part further.", "site_and_mechanism": "with F drawn to Al and H to Al", "bonds_to_break": ["F65–H66"], "pairs_that_the_search_drew_together": ["Al57–F65", "Al60–H66"]}, "outcome": "One saddle was found on the path.", "values": [{"quantity": "barrier", "definition": "The energy of the saddle less that of the path's start.", "eV": {"r²SCAN+rVV10": 0.1, "rev-vdW-DF2": 0.11, "RPBE": 0.21}, "agreement": "The slab's 2 methods with dispersion span 0.01 eV.", "zero_point_term_to_add_eV": {"r²SCAN+rVV10": -0.14}}, {"quantity": "saddle's energy from the gas", "definition": "The energy of the saddle less that of the reactants apart. It's negative where the saddle lies below the gas's level.", "eV": {"r²SCAN+rVV10": -0.18, "rev-vdW-DF2": -0.11, "RPBE": 0.25}, "agreement": "The slab's 2 methods with dispersion agree on the sign, and span 0.07 eV, or 39% of r²SCAN+rVV10's value. RPBE, without dispersion, has the opposite sign to r²SCAN+rVV10.", "zero_point_term_to_add_eV": {"r²SCAN+rVV10": -0.11}}, {"quantity": "reverse barrier", "definition": "The energy of the saddle less that of the path's end.", "eV": {"r²SCAN+rVV10": 1.33, "rev-vdW-DF2": 1.24, "RPBE": 1.22}, "agreement": "The slab's 2 methods with dispersion span 0.09 eV, or 7% of r²SCAN+rVV10's value.", "zero_point_term_to_add_eV": {"r²SCAN+rVV10": -0.07}}, {"quantity": "largest rise", "definition": "Each method's own largest rise from one state to a later one, between the reactants and the products, among the states that it calculated. In r²SCAN+rVV10 it's from the path's start to the saddle.", "eV": {"r²SCAN+rVV10": 0.1, "rev-vdW-DF2": 0.11, "RPBE": 0.25}, "agreement": "The slab's 2 methods with dispersion span 0.01 eV.", "zero_point_term_to_add_eV": {"r²SCAN+rVV10": -0.14}}, {"quantity": "adsorption energy", "definition": "The energy of the path's start less that of the reactants apart. It's negative where the gas binds, before it reacts. Only places near the reacting sites were searched.", "eV": {"r²SCAN+rVV10": -0.28, "rev-vdW-DF2": -0.22, "RPBE": 0.04}, "agreement": "The slab's 2 methods with dispersion agree on the sign, and span 0.06 eV, or 21% of r²SCAN+rVV10's value. RPBE, without dispersion, has the opposite sign to r²SCAN+rVV10.", "zero_point_term_to_add_eV": {"r²SCAN+rVV10": 0.03}}, {"quantity": "reaction energy", "definition": "The energy of the path's end less that of the reactants apart. It's negative where the step releases energy. The product is the minimum in which this path ends, and may not be the lowest.", "eV": {"r²SCAN+rVV10": -1.51, "rev-vdW-DF2": -1.35, "RPBE": -0.97}, "agreement": "The slab's 2 methods with dispersion agree on the sign, and span 0.16 eV, or 11% of r²SCAN+rVV10's value. RPBE, without dispersion, has the same sign as r²SCAN+rVV10.", "zero_point_term_to_add_eV": {"r²SCAN+rVV10": -0.04}}], "rate_constants": {"about": "log₁₀ of rates in s⁻¹ over one saddle at one site, by harmonic transition-state theory. Each takes its method's energies, and r²SCAN+rVV10's quantum vibrations of the atoms that the zero-point terms cover, with those under 50 cm⁻¹ raised to that. The spread is that of the methods with dispersion. It isn't the whole error, since tunnelling, other paths, anharmonic motion and the other atoms' entropy are left out. None is given where a barrier is too low for the theory, or from a molecule that the method binds by under 3kT. They haven't been checked against measurements, and aren't rates of growth or etching.", "tables": [{"of": "From the gas over the saddle. It's for a free site and an ideal gas at 1 Torr, and holds while adsorbed molecules mostly desorb again. None is given where they would mostly fill the site.", "rates": [{"celsius": 600, "log10_per_second": {"r²SCAN+rVV10": null, "rev-vdW-DF2": 4.7, "RPBE": 2.6}}]}, {"of": "Backwards from the path's end over the saddle.", "rates": [{"celsius": 25, "log10_per_second": {"r²SCAN+rVV10": -8.8, "rev-vdW-DF2": -7.2, "RPBE": -6.9}, "spread_in_decades": 1.6}, {"celsius": 250, "log10_per_second": {"r²SCAN+rVV10": 0.5, "rev-vdW-DF2": 1.5, "RPBE": 1.7}, "spread_in_decades": 1.0}, {"celsius": 600, "log10_per_second": {"r²SCAN+rVV10": 5.6, "rev-vdW-DF2": 6.1, "RPBE": 6.3}, "spread_in_decades": 0.5}]}]}, "notes": ["A separate search over sites and conformers found no product of this equation alone that lies more than 0.05 eV below this path's."], "states": {"about": "All of these are r²SCAN+rVV10's, unless a key names another method. An atom's number is its place in the cell, and a bonded neighbour is any atom within about 1.3 times the sum of the covalent radii, which at a saddle can be a mere contact. Energies count from the surface before the step, with any arriving gas far away. An imaginary wavenumber is from DFT's curvature along a direction that the optimiser's model gave, so its size is a lower limit. Stiff vibrations are the harmonic ones above 1300 cm⁻¹, of the atoms around the reacting bonds alone. Where a molecule has no bound empty level, its LUMO is a state of its box. The dipole is the whole cell's, and is positive where its positive end is on top.", "in_order": [{"state": "the surface before the step", "is": "a minimum", "bonded_neighbours_Å": {"Al57": "Ni54 2.48, Ni51 2.48, Ni49 2.48, Ni52 2.48, Ni38 2.56, Ni36 2.56, Al59 2.86, Al63 2.86, Al41 2.91, Al44 2.91", "Al60": "Ni54 2.48, Ni55 2.48, Ni53 2.48, Ni52 2.48, Ni39 2.56, Ni37 2.56, Al58 2.86, Al62 2.86, Al45 2.91, Al44 2.91"}, "bader_charges_e": {"Al57": 1.51, "Al60": 1.51}, "work_function_eV": 4.87, "dipole_e_Å": 0.08}, {"state": "the arriving gas", "is": "a molecule of HF", "lengths_Å": {"F65–H66": 0.92}, "stiff_vibrations_per_cm": [4095], "bonded_neighbours_Å": {"F65": "H66 0.92", "H66": "F65 0.92"}, "bader_charges_e": {"F65": -0.72, "H66": 0.72}, "homo_lumo_gap_eV": {"r²SCAN+rVV10": 9.73}}, {"state": "the path's start", "is": "a minimum", "energy_eV": -0.28, "lengths_Å": {"F65–H66": 0.95, "Al57–F65": 2.22, "Al60–H66": 3.26}, "stiff_vibrations_per_cm": [3391], "bonded_neighbours_Å": {"Al57": "F65 2.22, Ni51 2.47, Ni49 2.47, Ni52 2.51, Ni54 2.51, Ni38 2.61, Ni36 2.61, Al59 2.86, Al63 2.86, Al41 2.95, Al44 2.99", "Al60": "Ni52 2.47, Ni54 2.47, Ni55 2.48, Ni53 2.49, Ni37 2.57, Ni39 2.57, Al58 2.85, Al62 2.85, Al44 2.92, Al45 2.92", "F65": "H66 0.95, Al57 2.22", "H66": "F65 0.95"}, "bader_charges_e": {"Al57": 1.73, "Al60": 1.51, "F65": -0.82, "H66": 0.69, "sum over the atoms from the gas": -0.13}, "work_function_eV": 4.79, "dipole_e_Å": 0.12}, {"state": "the saddle", "is": "a saddle", "energy_eV": -0.18, "lengths_Å": {"F65–H66": 1.14, "Al57–F65": 1.91, "Al60–H66": 2.73}, "imaginary_wavenumber_per_cm": 804, "bonded_neighbours_Å": {"Al57": "F65 1.91, Ni51 2.45, Ni49 2.45, Ni54 2.56, Ni52 2.56, Ni36 2.63, Ni38 2.63, Al59 2.88, Al63 2.88, Al41 2.96, Al44 3.08", "Al60": "Ni54 2.46, Ni52 2.46, Ni55 2.48, Ni53 2.48, Ni37 2.58, Ni39 2.58, Al62 2.85, Al58 2.85, Al45 2.93, Al44 2.94", "F65": "H66 1.14, Al57 1.91", "H66": "F65 1.14"}, "bader_charges_e": {"Al57": 1.87, "Al60": 1.57, "F65": -0.81, "H66": 0.35, "sum over the atoms from the gas": -0.46}, "work_function_eV": 4.96, "dipole_e_Å": 0.03}, {"state": "the path's end", "is": "a minimum", "energy_eV": -1.51, "lengths_Å": {"F65–H66": 2.74, "Al57–F65": 1.68, "Al60–H66": 1.98}, "bonded_neighbours_Å": {"Al57": "F65 1.68, Ni51 2.52, Ni49 2.52, Ni54 2.55, Ni52 2.55, Ni36 2.70, Ni38 2.70, Al59 2.89, Al63 2.89, Al41 3.05", "Al60": "H66 1.98, Ni53 2.44, Ni55 2.44, Ni52 2.49, Ni54 2.49, Ni37 2.53, Ni39 2.53, Al58 2.85, Al62 2.85, Al45 2.86, Al44 2.97", "F65": "Al57 1.68", "H66": "Ni54 1.69, Ni52 1.69, Al60 1.98"}, "bader_charges_e": {"Al57": 2.03, "Al60": 1.71, "F65": -0.89, "H66": -0.46, "sum over the atoms from the gas": -1.35}, "work_function_eV": 5.33, "dipole_e_Å": -0.16, "other_bonds_since_the_reactants": "Ni52–H66 and Ni54–H66 formed"}]}, "structures": {"about": "Positions in Å of the reacting groups and the atoms that hold them, with the vacuum along +z. The minima and saddles are r²SCAN+rVV10's. The slab is periodic in its plane, so two bonded atoms may be printed a cell apart.", "the path's start": "Ni52 2.86 8.08 11.93; Ni54 5.71 8.08 11.93; Al57 4.29 6.03 12.21; Al60 4.29 10.10 12.14; F65 4.29 6.58 14.36; H66 4.28 7.50 14.10", "the saddle": "Ni52 2.89 8.10 11.93; Ni54 5.69 8.10 11.93; Al57 4.29 5.98 12.27; Al60 4.29 10.10 12.15; F65 4.29 6.72 14.03; H66 4.29 7.69 13.43", "the path's end": "Ni52 2.92 8.10 11.94; Ni54 5.65 8.10 11.94; Al57 4.29 6.00 12.39; Al60 4.29 10.18 12.11; F65 4.28 5.89 14.07; H66 4.29 8.36 12.89"}, "run_times": ["search for the step's paths with the learned potential PET-MAD and D3(BJ) (66 atoms): 1,607 s on 16 vCPUs (AMD EPYC).", "starts for a second search with the learned potential PET-MAD and D3(BJ) (66 atoms): 211 s on 8 vCPUs (AMD EPYC).", "searches for saddles and their ends with a learned potential, and not DFT (66 atoms): 43 s on one shared H100.", "single points on a second search's paths with the learned potential PET-MAD and D3(BJ) (66 atoms): 25 s on 4 vCPUs (Intel Xeon).", "r²SCAN+rVV10 relaxation, with the learned potential PET-MAD choosing the steps, 7 runs (64 to 66 atoms): 101 to 517 s each on 16 vCPUs (AMD EPYC 9755, Intel Xeon).", "r²SCAN+rVV10 single point, with a search for lower electronic states, 10 runs (64 to 66 atoms): 398 to 1,318 s each on 16 vCPUs (AMD EPYC, AMD EPYC 9755, Intel Xeon, Intel Xeon 6975P-C).", "r²SCAN+rVV10 relaxation of a molecule in the DFT code, with the learned potential PET-MAD choosing the steps (2 atoms): 11 s on 8 vCPUs (AMD EPYC).", "r²SCAN+rVV10 single point of a molecule in the DFT code, with a search for lower electronic states (2 atoms): 17 s on 8 vCPUs (AMD EPYC).", "r²SCAN+rVV10 search for saddles and their ends in the DFT code, with the learned potential PET-MAD choosing the steps (66 atoms): 1,683 s on 16 vCPUs (AMD EPYC).", "rev-vdW-DF2 single point of a molecule in the DFT code, with a search for lower electronic states (2 atoms): 9 s on 8 vCPUs (AMD EPYC).", "RPBE single point of a molecule in the DFT code, with a search for lower electronic states (2 atoms): 6 s on 8 vCPUs (AMD EPYC).", "rev-vdW-DF2 single point, with a search for lower electronic states (64 atoms): 159 s on 16 vCPUs (AMD EPYC).", "RPBE single point, with a search for lower electronic states (64 atoms): 201 s on 16 vCPUs (Intel Xeon).", "rev-vdW-DF2 single points on 3 structures in the DFT code, with a search for lower electronic states (66 atoms): 589 s on 16 vCPUs (Intel Xeon).", "RPBE single points on 3 structures in the DFT code, with a search for lower electronic states (66 atoms): 524 s on 16 vCPUs (Intel Xeon).", "r²SCAN+rVV10 force constants by finite differences in the DFT code, 4 runs (64 to 66 atoms): 184 to 564 s each on 16 vCPUs (AMD EPYC, Intel Xeon).", "r²SCAN+rVV10 force constants by finite differences in the DFT code (2 atoms): 25 s on 8 vCPUs (AMD EPYC)."]}